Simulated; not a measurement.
{"material": "amorphous Si₇₈Al₂₂ oxynitride with 55% N", "nominal_atomic_percent": {"Al": 8.86, "N": 32.84, "O": 26.87, "Si": 31.42}, "how_its_cells_were_made": "The learned potential PET-MAD-S 1.6 cooled 6 melts of about 100 atoms (starting temperature 3600 to 4200 K) at 80 to 93 K/ps, with its pressure corrected to DFT's, to 45% of their starting temperature, and then to 300 K in a few ps. VASP, in r²SCAN+rVV10 without spin, then relaxed each glass's atoms and volume at 0 K. Springs kept the hot anions from pairing. So fast a quench leaves more disorder than a real glass has, and the composition may really crystallise or unmix.", "cell": "Number 2 of 6. One cell's values scatter about the glass's.", "atoms_in_the_cell": {"Al": 9, "N": 33, "O": 28, "Si": 32}, "structure": {"method": "A learned potential's quench, last relaxed in r²SCAN+rVV10 by our DFT code.", "cubic_cell_side_angstrom": 10.563, "positions_angstrom": {"Al": [[7.83, 8.92, 6.96], [9.16, 5.95, 8.07], [6.16, 1.56, 8.89], [1.19, 5.57, 4.78], [4.2, 8.09, 3.6], [7.6, 4.47, 2.08], [0.14, 3.5, 3.38], [6.46, 8.87, 1.83], [3.06, 3.9, 10.09]], "N": [[6.85, 10.2, 5.64], [5.4, 1.78, 2.13], [0.9, 0.45, 8.56], [1.29, 1.32, 4.95], [7.76, 9.73, 2.87], [4.17, 5.09, 9.37], [3.48, 3.11, 3.98], [1.08, 5.06, 2.94], [5.02, 3.58, 6.19], [5.79, 4.43, 2.63], [3.13, 3.31, 1.41], [4.5, 8.54, 5.37], [5.76, 2.99, 10.11], [4.98, 9.85, 1.0], [1.39, 3.44, 9.41], [9.09, 4.58, 3.32], [5.6, 7.43, 2.58], [9.2, 0.84, 4.04], [4.14, 0.88, 5.48], [7.38, 0.88, 10.48], [0.2, 6.09, 9.0], [0.23, 9.63, 3.36], [10.1, 1.84, 7.03], [7.47, 8.54, 0.28], [6.27, 5.69, 0.39], [0.52, 7.28, 4.9], [2.96, 0.78, 2.74], [2.58, 2.95, 6.51], [10.19, 9.78, 6.14], [1.76, 1.02, 0.2], [0.13, 3.97, 5.28], [8.62, 9.94, 8.36], [7.97, 2.83, 1.37]], "O": [[1.94, 5.27, 0.37], [2.51, 8.08, 3.16], [9.63, 0.42, 1.21], [5.95, 10.09, 9.06], [2.83, 5.46, 5.29], [7.44, 2.05, 7.86], [3.27, 9.8, 9.4], [6.47, 4.86, 8.09], [3.67, 5.82, 2.08], [9.12, 4.24, 7.67], [4.58, 1.56, 8.13], [9.15, 7.45, 6.89], [9.79, 2.16, 9.91], [3.94, 7.11, 7.54], [6.44, 7.97, 7.24], [0.7, 2.31, 2.3], [5.04, 9.96, 3.5], [10.14, 4.74, 0.77], [8.16, 6.47, 9.32], [0.79, 8.85, 10.06], [8.22, 2.88, 5.54], [2.51, 7.2, 9.63], [5.42, 6.06, 5.77], [8.37, 6.18, 1.57], [1.08, 8.08, 7.54], [7.68, 5.22, 5.7], [0.01, 7.26, 2.22], [4.94, 7.78, 9.83]], "Si": [[2.08, 1.8, 1.66], [6.2, 4.82, 6.46], [0.59, 4.84, 10.05], [4.57, 3.23, 2.62], [0.8, 1.88, 9.56], [0.9, 2.55, 6.14], [4.16, 2.12, 6.73], [7.54, 9.85, 9.74], [0.03, 8.09, 6.3], [8.66, 2.77, 7.15], [3.92, 6.74, 9.09], [4.72, 9.38, 9.98], [7.75, 0.02, 4.32], [9.38, 10.29, 2.63], [5.1, 7.47, 6.5], [7.59, 6.83, 0.17], [0.91, 8.06, 3.38], [8.85, 4.29, 5.02], [2.93, 1.46, 4.35], [8.82, 1.66, 0.52], [1.06, 7.53, 9.07], [3.51, 4.04, 5.46], [10.04, 0.17, 7.64], [0.07, 0.14, 4.72], [2.39, 4.89, 1.88], [1.74, 10.16, 9.78], [5.78, 4.63, 9.6], [5.14, 10.07, 5.2], [5.32, 5.93, 1.9], [6.49, 2.16, 0.84], [9.99, 5.73, 2.12], [4.53, 0.32, 2.21]]}}, "density": {"method": "The volume that VASP's r²SCAN+rVV10 gave after the learned potential's quench.", "known_error": "It was 4% from the measured density (root mean square) in 45 oxide glasses and dense films.", "g_per_cm3": 2.89}, "thermal_conductivity": {"method": "Calculated by the harmonic theory of Allen and Feldman, in r²SCAN+rVV10 without spin, by our plane-wave PAW DFT code. That relaxed the cell's atoms again at its volume, to 0.003 eV/Å, and found its force constants by perturbation theory, at 500 eV and Γ. They were interpolated to 4×4×4 wavevectors, with the long-ranged forces of the Born charges. A mode's diffusivity sums its couplings to the others by the heat flux, and we gave that sum's delta function a Gaussian's standard deviation of 1.7 meV, which is four spacings of the lower half of the modes. The modes have Bose–Einstein statistics, and the structure is frozen at every temperature. Anharmonicity, the long free paths of sound waves, any electrons' heat and a film's interfaces are left out.", "known_error": "It usually reads low, and it failed its check on films. For about 55 bulk oxide glasses at room temperature, it gave a median 0.8 of the measured value, and 0.65 to 1.1 for eight in ten. About a quarter of those were measured as diffusivities, which we multiplied by our own heat capacities. For 19 oxide and nitride films the median was 0.8 too, but that range was 0.5 to 1.6, and it predicted the changes between one laboratory's films no better than assuming none. In–Zn and In–Ga–Zn oxides read 0.45 to 0.75, and no oxide of Hf or Zr could be checked. Other temperatures are nearly unchecked, and the cold values can be much lower still, as Si₃N₄'s was at 100 K.", "cautions": ["Some of these results are doubtful; see the notes after them."], "at_300_k_w_per_m_k": 1.22, "along_x_y_and_z_at_300_k_w_per_m_k": [1.29, 1.26, 1.11], "by_temperature_w_per_m_k": {"100 K": 0.477, "150 K": 0.748, "200 K": 0.952, "250 K": 1.1, "300 K": 1.22, "400 K": 1.37, "500 K": 1.47, "600 K": 1.53}, "notes_on_the_results": {"cautions": ["In this cell, halving or doubling the Gaussian changes the value at 100 K by 12%."]}}, "dielectric_response": {"method": "Perturbation theory in r²SCAN+rVV10 by our DFT code, on a shifted 2×2×2 mesh, with the ions' part from the harmonic modes at Γ. One soft mode can dominate that part in a cell.", "known_error": "These weren't themselves checked against measurements. In 356 oxide cells both constants were a median 2% above those of a method in VASP, whose static constant erred by about 25% against measured oxides. That one was 1.6 to 1.8 times too high for five of nine films with much La or Zr, and only 0.4 to 0.6 of the four highest measured constants, those of Nb₂O₅, SrTa₂O₆, LaLuO₃ and a bismuth borate.", "electronic_dielectric_constant": 3.33, "static_dielectric_constant": 7.31, "mean_born_charges_e": {"Al": 2.81, "N": -2.25, "O": -1.91, "Si": 3.2}}, "run_times": ["r²SCAN+rVV10 relaxation, perturbation theory with a field and Allen–Feldman sums in our DFT code (102 atoms): 320 s on 16 vCPUs (AMD EPYC)."]}